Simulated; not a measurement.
{"formula": "Hf2NiPtCu2Al2", "space_group": "P-4m2", "property": "electric field gradients and quadrupole couplings", "method": {"name": "r²SCAN", "program": "our DFT code", "known_error": "These runs use's own PAW data, which differ from the ground state's."}, "notes": ["The gradients are for atoms at rest. Vzz is the tensor's principal value of largest size. A coupling is the size of eQVzz/h, for the isotope's tabulated quadrupole moment Q (Stone, IAEA, INDC(NDS)-0833, 2021). A site's number counts its element's sites in the structure's order.", "Spin–orbit coupling is left out, which can move the gradients at and beside Hf and Pt. In our tests it moved some heavy elements' by next to nothing, and Bi's in Bi₂Se₃ by over half.", "We haven't compared a gradient at Pt with measurement, so the known error doesn't cover it."], "caution": "Some of these results are doubtful; see the notes after them.", "values": {"sites": {"Hf": {"Vzz_1e21_V_per_m2": -4.79, "asymmetry": 0.9, "isotope": "177Hf", "quadrupole_coupling_size_MHz": 390, "highest_NQR_line_MHz": 76.2}, "Ni": {"Vzz_1e21_V_per_m2": 0.31, "asymmetry": 0.0, "isotope": "61Ni", "quadrupole_coupling_size_MHz": 1.2, "highest_NQR_line_MHz": 0.601}, "Pt": {"Vzz_1e21_V_per_m2": -1.11, "asymmetry": 0.0, "Vzz_axis": "along c"}, "Cu1": {"Vzz_1e21_V_per_m2": 0.86, "asymmetry": 0.0, "isotope": "63Cu", "quadrupole_coupling_size_MHz": 4.57, "highest_NQR_line_MHz": 2.29}, "Cu2": {"Vzz_1e21_V_per_m2": -0.23, "asymmetry": 0.0, "isotope": "63Cu", "quadrupole_coupling_size_MHz": 1.23, "highest_NQR_line_MHz": 0.614}, "Al": {"Vzz_1e21_V_per_m2": -0.16, "asymmetry": 0.82, "isotope": "27Al", "quadrupole_coupling_size_MHz": 0.553, "highest_NQR_line_MHz": 0.151}}}, "structure": {"cell": {"a": 4.368, "c": 6.247}, "sites": [["Hf", "2g", 0, 0.5, 0.238], ["Ni", "1a", 0, 0, 0], ["Pt", "1c", 0.5, 0.5, 0.5], ["Cu", "1b", 0.5, 0.5, 0], ["Cu", "1d", 0, 0, 0.5], ["Al", "2g", 0, 0.5, 0.7564]], "relaxed_in": "r²SCAN", "starting_structure": "a calculated one from the Open Quantum Materials Database"}, "ground_state": {"method": "r²SCAN", "program": "our DFT code", "energy_above_hull_meV_per_atom": 38, "magnetic_order": "none"}, "notes_on_the_results": {"notes": ["By Löwdin's projections in our DFT code, Pt's d orbitals hold 8.94 electrons, and dxy + dx²−y² − (dxz + dyz)/2 − dz² is 0.00, with z along the axis of Vzz. These counts move charge from anions to cations, so they compare only between sites with like neighbours, and to about 0.03 electron. A positive imbalance makes Vzz more positive, but uneven p orbitals, which aren't counted, often outweigh it.", "The gradient at Pt is what is left of large parts that cancel.", "The gradient at Ni is less sure than the known error says. In our repeats of gradients over 0.3 × 10²¹ V/m² that passed our other checks, our DFT code's and VASP's sizes differed by over a quarter at 17 of 48 sites of Ni, against 4% of the sites of most other elements.", "At Hf, Ni, Cu1, Cu2 and Al, a coarser mesh of k-points may change the gradient by up to a quarter, or by 0.04 × 10²¹ V/m² where it is small.", "Where the asymmetry is near 1, Vzz's sign and axis say little."]}, "run_times": {"this_property": ["Our DFT code, r²SCAN single point with electric field gradients (8 atoms, 3,380 k-points): 99 s on 4 vCPUs (Intel Xeon).", "Our DFT code, r²SCAN single point with electric field gradients on a coarser k-mesh as a check (8 atoms, 1,536 k-points): 37 s on 4 vCPUs (Intel Xeon).", "Our DFT code, r²SCAN single point (8 atoms, 720 k-points): 49 s on 4 vCPUs (AMD EPYC).", "Together these used 12 vCPU-minutes."]}}